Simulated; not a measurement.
{"formula": "C14H9ClN2O2S", "space_group": "P-1", "property": "relaxed structure and formation energy", "method": {"name": "r²SCAN+rVV10", "program": "dft", "known_error": "On molecular and organic crystals with hydrogen in our tests, none with a Hubbard U, it put 14 formation energies 0.1 eV per atom below their measured enthalpies, and made volumes 5% too small, on average. Its competing phases and elements may have used any of our builds. Put on one zero, their energies agreed within 0.13 meV per atom in nine of ten, but about one magnetic run in fifty ended in another state."}, "notes": ["The hull is built from a list of measured and predicted phases of these elements, in the same method. Most of those were relaxed by a learned potential and then loosely by DFT, which in a few left the potential's cell as it was.", "The formation energy leaves out zero-point energy, which matters with so much hydrogen.", "The cohesive energy is relative to free atoms, and not to free molecules.", "An organic compound can lie far above the hull and still keep, since its bonds change only over high barriers.", "The groups are judged by their atoms' distances, and leave out bonds to metals.", "A label such as C1 counts that element's sites, in the structure's order.", "The formation energy is relative to graphite, H₂ molecules, O₂ molecules, N₂ molecules, orthorhombic S₈ and Cl₂ molecules.", "Our list of phases has no other structure of this formula, so none was compared.", "In a crystal of molecules, the gap in r²SCAN+rVV10 was typically 35 to 45% narrower than by G₀W₀ in our tests."], "values": {"formation_energy_eV_per_atom": -0.034, "energy_above_hull_meV_per_atom": 365, "cohesive_energy_eV_per_atom": 5.16, "band_gap_eV": 2.24, "gap_is_direct": false, "least_direct_gap_eV": 2.26, "density_g_per_cm3": 1.67, "volume_Å3_per_atom": 10.44, "magnetic_order": "none", "covalent_groups_of_non_metals_per_formula_unit": {"C14H9ClN2O2S": 1}, "dimensions_of_bonding": 0, "is_polar": false, "nearest_neighbours_Å": {"C–H": 1.08, "O–N": 1.22, "C–N": 1.3, "C–C": 1.38, "C–S": 1.72, "C–Cl": 1.73}, "neighbours": {"C1 and C7": "1 N at 1.37 to 1.46 Å and 2 C at 1.39 to 1.42 Å", "C2, C4, C5, C10, C11 and C13": "1 H at 1.08 Å and 2 C at 1.38 to 1.40 Å (C–C–C 117 to 123°)", "C3": "1 N at 1.30 Å, 1 C at 1.46 Å (N–C–C 125°) and 1 S at 1.76 Å", "C6 and C12": "3 C at 1.39 to 1.49 Å", "C8": "2 C at 1.39 and 1.42 Å (122° apart) and 1 S at 1.72 Å", "C9": "2 C at 1.39 and 1.40 Å (123° apart) and 1 Cl at 1.73 Å", "C14": "3 H at 1.09 Å and 1 C at 1.49 Å", "H1, H2, H3, H4, H5, H6, H7, H8 and H9": "1 C at 1.08 to 1.09 Å", "O1 and O2": "1 N at 1.22 to 1.23 Å", "N1": "2 O at 1.22 and 1.23 Å (123° apart) and 1 C at 1.46 Å", "N2": "2 C at 1.30 and 1.37 Å (111° apart)", "S": "2 C at 1.72 and 1.76 Å (89° apart)", "Cl": "1 C at 1.73 Å"}, "lowest_mixture_of_other_formulas": [{"formula": "C", "share_of_atoms": 0.483}, {"formula": "NH4Cl", "space_group": "P-43m", "share_of_atoms": 0.207, "formation_energy_eV_per_atom": -0.706, "structure_is_from": "the Materials Project"}, {"formula": "(NH4)2SO4", "space_group": "Pna2_1", "share_of_atoms": 0.194, "formation_energy_eV_per_atom": -0.92, "structure_is_from": "the Materials Project"}, {"formula": "(NH4)2S5", "space_group": "P2_1/c", "share_of_atoms": 0.065, "formation_energy_eV_per_atom": -0.3, "structure_is_from": "the Materials Project"}, {"formula": "H2O", "space_group": "R-3", "share_of_atoms": 0.052, "formation_energy_eV_per_atom": -1.067, "structure_is_from": "the Materials Project"}], "energy_above_that_mixture_meV_per_atom": 365}, "structure": {"cell": {"a": 7.372, "b": 7.173, "c": 12.965, "alpha": 104.99, "beta": 91.11, "gamma": 112.71}, "sites": [["C", "2i", -0.0015, 0.2435, 0.3823], ["C", "2i", 0.0321, 0.7724, 0.7271], ["C", "2i", 0.0656, 0.7502, 0.4515], ["C", "2i", 0.0838, 0.7397, 0.259], ["C", "2i", 0.1235, 0.2468, 0.2125], ["C", "2i", 0.1746, 0.7621, 0.3593], ["C", "2i", 0.1928, 0.7556, 0.1733], ["C", "2i", 0.1879, 0.2745, 0.4278], ["C", "2i", 0.3093, 0.2808, 0.261], ["C", "2i", 0.3454, 0.2926, 0.3683], ["C", "2i", 0.376, 0.7999, 0.3703], ["C", "2i", 0.3933, 0.7868, 0.1811], ["C", "2i", 0.4798, 0.8104, 0.283], ["C", "2i", 0.4871, 0.215, 0.9102], ["H", "2i", 0.0715, 0.2894, 0.7545], ["H", "2i", 0.1028, 0.2386, 0.1282], ["H", "2i", 0.1758, 0.7956, 0.7634], ["H", "2i", 0.3487, 0.2229, 0.8858], ["H", "2i", 0.3654, 0.1634, 0.7072], ["H", "2i", 0.4317, 0.6491, 0.0207], ["H", "2i", 0.4488, 0.8199, 0.4482], ["H", "2i", 0.4896, 0.3133, 0.4024], ["H", "2i", 0.4528, 0.0753, 0.9377], ["O", "2i", 0.0947, 0.3472, 0.9413], ["O", "2i", 0.1851, 0.817, 0.0071], ["N", "2i", 0.0877, 0.74, 0.0726], ["N", "2i", 0.1398, 0.7683, 0.5473], ["S", "2i", 0.1844, 0.2869, 0.5621], ["Cl", "2i", 0.5035, 0.3132, 0.1843]], "relaxed_in": "r²SCAN+rVV10", "before_relaxation": {"source": "a measured one from the Crystallography Open Database", "space_group": "P-1", "cell": {"a": 7.401, "b": 7.43, "c": 13.245, "alpha": 102.73, "beta": 90.88, "gamma": 112.84}, "sites": [["C", "2i", 0.0012, 0.2517, 0.386], ["C", "2i", 0.0302, 0.7558, 0.7198], ["C", "2i", 0.0622, 0.7537, 0.4519], ["C", "2i", 0.0785, 0.7483, 0.264], ["C", "2i", 0.1225, 0.2644, 0.22], ["C", "2i", 0.1699, 0.7682, 0.36], ["C", "2i", 0.1855, 0.7643, 0.1789], ["C", "2i", 0.187, 0.2749, 0.4268], ["C", "2i", 0.3059, 0.2915, 0.2635], ["C", "2i", 0.3428, 0.2949, 0.3665], ["C", "2i", 0.3701, 0.8054, 0.3681], ["C", "2i", 0.3839, 0.7958, 0.1839], ["C", "2i", 0.4713, 0.8168, 0.2821], ["C", "2i", 0.4966, 0.1993, 0.907], ["H", "2i", 0.0546, 0.2758, 0.7436], ["H", "2i", 0.1029, 0.2598, 0.1498], ["H", "2i", 0.1532, 0.7743, 0.7489], ["H", "2i", 0.3707, 0.1963, 0.8856], ["H", "2i", 0.3959, 0.1605, 0.7103], ["H", "2i", 0.4349, 0.6827, 0.0378], ["H", "2i", 0.4356, 0.8225, 0.4323], ["H", "2i", 0.4655, 0.3096, 0.3941], ["H", "2i", 0.4775, 0.0812, 0.9311], ["O", "2i", 0.1001, 0.3494, 0.932], ["O", "2i", 0.1624, 0.825, 0.0169], ["N", "2i", 0.0756, 0.7456, 0.0807], ["N", "2i", 0.1376, 0.7637, 0.5431], ["S", "2i", 0.1854, 0.2782, 0.5575], ["Cl", "2i", 0.4979, 0.3251, 0.1856]]}}, "measured": ["Measured at 272 K: a = 7.401 Å, b = 7.430 Å, c = 13.245 Å, α = 102.73°, β = 90.88° and γ = 112.84° (Liu et al., The Journal of organic chemistry, 2019; COD 4034071). The relaxed volume is 6.9% smaller. In the measured cell, the relaxed fractional coordinates put every atom but H within 0.24 Å of its measured place, and every H within 0.31 Å. A measured place of H is often rough, above all where it was found with X-rays, which hardly see H and put it too near the atom that it is bonded to. One N atom's 2 nearest O in the measured crystal lie at a mean of 1.20 Å, and in the relaxed one the same atoms lie at a mean of 1.23 Å. Either the calculation or the measurement may be at fault, since published coordinates are often much less sure than the cell."], "notes_on_the_results": {"notes": ["DFT reaches this structure both by itself and after a learned potential has taken the relaxation's first steps. No distortion of lower symmetry was looked for, except any that an order of spins or orbitals brings, so the crystal may be unstable against one.", "Its volume ends 7% smaller than in the measured structure from which it began. The calculation leaves out thermal and zero-point expansion.", "The strongest bonds, judged by their lengths, form separate C₁₄H₉O₂N₂SCl groups, and the shortest contact between those is H–H at 2.39 Å. Between atoms other than H it is O–N at 2.91 Å.", "No moments survive from a start with parallel spins.", "The band gap is indirect, from a point near k = (−0.32, 0.17, 0.44) to the zone-boundary point k = (0.5, −0.5, 0.5). The least direct gap lies at a point near k = (0.27, −0.33, 0.62). Here k is in the reciprocal axes of the conventional cell."]}, "run_times": {"relaxation_and_ground_state": ["The learned potential PET-MAD, first guess at the structure, which DFT may not use (58 atoms): 26 s on 4 vCPUs (Intel Xeon).", "r²SCAN+rVV10 single point, 2 runs (58 atoms, 18 k-points, spin-polarised): 25 to 26 s each on 16 vCPUs (Intel Xeon).", "r²SCAN+rVV10 relaxation, 5 runs (58 atoms): from 13 s (18 k-points, 2 steps) to 51 s (18 k-points, 16 steps) on 16 vCPUs, summing to 2.2 min.", "r²SCAN+rVV10 single point with band energies, 3 runs (58 atoms, 18 k-points): from 11 s (bands at 15 k-points) to 68 s (bands at 96 k-points) on 16 vCPUs, summing to 1.7 min.", "Together these used 78 vCPU-minutes."]}}